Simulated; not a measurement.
{"formula": "LaAuGe2", "space_group": "Cmcm", "property": "electric field gradients and quadrupole couplings", "method": {"name": "r²SCAN", "program": "dft", "known_error": "These runs use's own PAW data, which differ from the ground state's."}, "notes": ["The gradients are for atoms at rest. Vzz is the tensor's principal value of largest size. A coupling is the size of eQVzz/h, for the isotope's tabulated quadrupole moment Q (Stone, IAEA, INDC(NDS)-0833, 2021). A site's number counts its element's sites in the structure's order.", "Spin–orbit coupling is left out, which can move the gradients at and beside Au. In our tests it moved some heavy elements' by next to nothing, and Bi's in Bi₂Se₃ by over half."], "caution": "Some of these results are doubtful; see the notes after them.", "structure": {"cell": {"a": 4.517, "b": 17.722, "c": 4.456}, "sites": [["La", "4c", 0, 0.1033, 0.25], ["Au", "4c", 0, 0.3259, 0.25], ["Ge", "4c", 0, 0.4676, 0.25], ["Ge", "4c", 0, 0.7522, 0.25]], "relaxed_in": "r²SCAN", "starting_structure": "a guess, made by putting other elements into another crystal's structure, and relaxing or resizing it with learned potentials"}, "values": {"sites": {"La": {"Vzz_1e21_V_per_m2": 2.7, "asymmetry": 0.27, "isotope": "139La", "quadrupole_coupling_size_MHz": 13.4, "highest_NQR_line_MHz": 2.86}, "Au": {"Vzz_1e21_V_per_m2": -4.13, "asymmetry": 0.65, "Vzz_axis": "along b (towards a neighbouring Ge)", "isotope": "197Au", "quadrupole_coupling_size_MHz": 54.6, "highest_NQR_line_MHz": 29.1}, "Ge1": {"Vzz_1e21_V_per_m2": 9.93, "asymmetry": 0.2, "isotope": "73Ge", "quadrupole_coupling_size_MHz": 47.1, "highest_NQR_line_MHz": 7.82}, "Ge2": {"Vzz_1e21_V_per_m2": -9.78, "asymmetry": 0.21, "isotope": "73Ge", "quadrupole_coupling_size_MHz": 46.3, "highest_NQR_line_MHz": 7.7}}}, "ground_state": {"method": "r²SCAN", "program": "dft", "energy_above_hull_meV_per_atom": 35, "magnetic_order": "none"}, "notes_on_the_results": {"notes": ["At Au, a coarser mesh of k-points changes the gradient by 5%.", "By Löwdin's projections in the DFT code, Au's d orbitals hold 9.52 electrons, and dxy + dx²−y² − (dxz + dyz)/2 − dz² is 0.00, with z along the axis of Vzz. These counts move charge from anions to cations, so they compare only between sites with like neighbours, and to about 0.03 electron. A positive imbalance makes Vzz more positive, but uneven p orbitals, which aren't counted, often outweigh it.", "The gradient at Au is less sure than the known error says. Those of linear gold(I) were 11 to 38% too small, and those of square-planar gold(III) up to 1.9 mm/s off, most of all where the measured one is near zero.", "At La, Ge1 and Ge2, a coarser mesh of k-points may change the gradient by up to a quarter, or by 0.04 × 10²¹ V/m² where it is small."]}, "run_times": {"this_property": ["r²SCAN single point with electric field gradients (8 atoms, 2,160 k-points): 2.6 min on 4 vCPUs (Intel Xeon).", "r²SCAN single point with electric field gradients on a coarser k-mesh as a check (8 atoms, 1,050 k-points): 2.0 min on 4 vCPUs (Intel Xeon).", "r²SCAN single point (8 atoms, 540 k-points): 42 s on 4 vCPUs (AMD EPYC).", "Together these used 22 vCPU-minutes."]}}